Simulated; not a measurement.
{"formula": "NiNb2O6", "space_group": "P1", "property": "magnetic ground state among collinear orders", "method": {"name": "r²SCAN+U (U = 2.4 eV on Ni)", "program": "dft", "known_error": "On oxides and halides with a U in our tests, it told rightly whether a magnet has a net moment or is an antiferromagnet in 158 of 184, missed measured ordered moments by 0.3 μB on average, and gave an order to 10 of 11 that really have none. Its competing phases and elements may have used any of our builds. Put on one zero, their energies agreed within 0.13 meV per atom in nine of ten, but about one magnetic run in fifty ended in another state."}, "notes": ["The moments are spins alone, and a site's is that within a sphere whose radius is about 0.4 of its atom's shortest bond.", "A label such as Ni1 counts that element's sites, in the structure's order.", "In our tests on oxides of divalent Mn or Ni, the gap in r²SCAN with a U was mostly too narrow, by up to 1.8 eV."], "caution": "Some of these results are doubtful; see the notes after them.", "values": {"magnetic_order": "ferrimagnetic", "kind_of_order_is_decided_in_this_method": true, "net_moment_μB_per_formula_unit": 0.0, "site_moments_μB": {"Ni1": 1.69, "Ni2": -1.69}, "list_of_orders": [{"order": "the ground state's order (spins opposed in all of the Ni1–Ni2 pairs at 2.98 Å, all at 4.72 Å and all at 5.68 Å)", "energy_meV_per_magnetic_atom": -7.5}, {"order": "spins opposed in all of the Ni1–Ni2 pairs at 2.98 Å, none at 4.72 Å and none at 5.68 Å", "energy_meV_per_magnetic_atom": -7.2}, {"order": "spins opposed in all of the Ni1–Ni2 pairs at 2.98 Å, all at 4.72 Å and none at 5.68 Å", "energy_meV_per_magnetic_atom": -6.2}, {"order": "spins opposed in all of the Ni1–Ni2 pairs at 2.98 Å, none at 4.72 Å and all at 5.68 Å", "energy_meV_per_magnetic_atom": -6.0}, {"order": "parallel spins", "energy_meV_per_magnetic_atom": 0}]}, "structure": {"cell": {"a": 5.612, "b": 5.613, "c": 7.392, "alpha": 71.95, "beta": 72, "gamma": 71.85}, "sites": [["Ni", "1a", 0, 0, 0], ["Ni", "1a", 0.3181, 0.3188, 0.676], ["Nb", "1a", 0.0201, 0.9939, 0.5262], ["Nb", "1a", 0.3257, 0.3003, 0.1546], ["Nb", "1a", 0.6588, 0.66, 0.8121], ["Nb", "1a", 0.674, 0.636, 0.3203], ["O", "1a", 0.0222, 0.6189, 0.1776], ["O", "1a", 0.0942, 0.093, 0.2145], ["O", "1a", 0.2306, 0.2302, 0.4594], ["O", "1a", 0.3103, 0.7051, 0.5], ["O", "1a", 0.3651, 0.9463, 0.8361], ["O", "1a", 0.423, 0.4236, 0.8777], ["O", "1a", 0.558, 0.5536, 0.1354], ["O", "1a", 0.6204, 0.0175, 0.1785], ["O", "1a", 0.7058, 0.307, 0.5003], ["O", "1a", 0.7749, 0.7731, 0.5305], ["O", "1a", 0.8895, 0.8877, 0.7988], ["O", "1a", 0.9451, 0.3656, 0.836]], "relaxed_in": "r²SCAN+U (U = 2.4 eV on Ni)", "starting_structure": "a calculated one from the Alexandria database"}, "ground_state": {"method": "r²SCAN+U", "program": "dft", "energy_above_hull_meV_per_atom": 62}, "notes_on_the_results": {"notes": ["By their coarse meshes of k-points, the list's energies can be several meV off.", "The crystal lies 62 meV per atom above another structure of this formula, a measured one (COD 2002316) in space group Pbcn.", "Its opposed Ni moments are equal, as in an antiferromagnet, and it counts as ferrimagnetic only because no symmetry relates their sites. Spins are opposed in all of the Ni1–Ni2 pairs at 2.97 Å.", "This is the lowest state found from 17 collinear starts. The list's distances and energies, per Ni, are from rougher runs with fewer k-points, on the structure relaxed from parallel spins. With the two compared states relaxed and with the full k-points, this state lies 7.7 meV per Ni below parallel spins. The list leaves out further states, from −4.2 up."]}}